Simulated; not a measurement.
{"subject": "A step of wet etching: the Sc–N bond of ScCl₂(H₂O)–NHSc(OH)₂(H₂O), attacked in water by F⁻, with 3 further water molecules", "context": "The cluster is a free molecule that stands for one site of ScN, with no lattice to hold it. A metal starts with at most four neighbours here, fewer than it has in many solids, and so may react far more easily than its film. Its levels include its uptake of water, which is taken to be fast, so they aren't like for like with a nonmetal's. It can take up only the case's own few waters, which it shares with any second metal, so it may still have too few. The etchant is met in ammonium fluoride and buffered HF. Clusters and etchants are crossed systematically, so this needn't be a workable etch, and one step's rate isn't a film's etch rate.", "cluster_smiles": "[OH][Sc]([OH])(<-[OH2])[NH:2][Sc:1](<-[OH2])([Cl])[Cl]", "etchant_smiles": "[F-:3]", "numbered_atoms": "1 is the centre, 2 leaves it, and 3 or an atom like it attacks. Protons on N, O, S and halogens are free to move, so the names are of the starting forms.", "total_charge": -1, "method": {"search": "A learned potential (OrbMol-v2), with a correction for the solvent that we fitted to DFT, searched at random for the complexes, intermediates and saddles, with protons passing directly or by way of the other molecules. It kept only paths on which the named etchant breaks the named bond, though a water may bind the centre too, and which leave the cluster's other bonds whole. So an attack by another of the molecules, on another bond or on a capping group may be faster. It also left out structures with a further bridge to a metal, which can be much lower. Most of that search ran on a quicker network that we taught to copy the potential, which then refined the lowest. A second search tried more of the waters on each metal, and other ways of sharing them and their protons, at the minima and saddles of the likelier paths, and a third did so again at those that then seemed to decide the barrier. DFT converged those that seemed clearly lower, and ωB97M-V chose among them. B3LYP-D4 binds each of a metal's ligands about 10 kJ/mol more weakly than ωB97M-V. That, and its liking for H₃O⁺, were then allowed for in choosing those forms, the paths and the side wells. All structures are closed shells, so no path by way of radicals, or of the solid's own electrons and holes, was searched.", "structures_and_vibrations": "B3LYP-D4 in PySCF, in a C-PCM continuum of water with SMD's radii (but at least 2 Å for metals), then converged the lowest candidates, followed each saddle downhill to both its ends by relaxations in short steps, and gave the vibrations, by differences of its forces. Its basis is def2-SVP on H to F, and def2-TZVP on heavier atoms without the main groups' f functions, with diffuse functions on N, chalcogens and halogens. Every structure, vibration and energy here is from DFT or beyond. ", "energies": "Final energies are single points by PySCF, in the def2-TZVPD basis with density fitting, in SMD's continuum of water at 25 °C, with SMD18's radii for Br and I and at least 2 Å for each metal. Elements past Kr have def2's scalar-relativistic core potentials, and there is no other relativity, no spin–orbit coupling and no counterpoise correction. The second continuum is C-PCM, with 1.2 times the van der Waals radii (1.32 Å for H, and at least 2.4 Å for metals) and no surface tensions. The values in a vacuum are on the same structures. There most ions with two or more negative charges don't bind their last electrons, which only the basis holds in. CCSD(T) is a composite estimate of its basis limit in a vacuum, with ωB97M-V's solvation energy added: Hartree–Fock in quadruple zeta, MP2's correlation extrapolated from triple and quadruple zeta (both by PySCF), and Psi4's DLPNO-CCSD(T) less its local MP2 in triple zeta, with its normal cut-offs, but for a tight one on pairs and looser ones on triples. The bases are jun-cc-pV(n+d)Z for H, B to F and Al to Cl, cc-pwCVnZ for the d block, and aug-cc-pwCVnZ less its highest diffuse shell for the heavier p block, with core potentials from Cu on. The d block's outer cores and the heavier p block's d shells are correlated, and other cores are frozen. On 14 small reactions of ours, the local approximation was 0.014 eV (0.6% of their mean size) from canonical CCSD(T) on average, and at most 0.04 eV (3%), and bound every complex a little too weakly.", "charges_and_bond_orders": "Charges, Wiberg's bond orders (both in intrinsic atomic orbitals) and frontier levels are ωB97M-V's in SMD. Atoms are numbered by their lines in that point's own structure, and angles are in degrees.", "free_energies": "A free energy adds to each method's energy the zero-point and thermal terms of a rigid rotor and harmonic oscillator, with Grimme's free-rotor entropy for soft modes, at 1 mol/L. Each state is the lowest arrangement that was found for it, with no symmetry number or entropy of conformers, so values are for one bond. Changes of conformer and of hydrogen bonds, the moves of protons away from an intermediate's centre or within the reactants' and products' complexes, and a metal's uptake of water are all taken to be fast.", "barriers_and_rates": "The barrier is the largest rise in free energy along the path, from the separate reactants, their complex, or any intermediate that is reached before that rise's top. B3LYP-D4, with estimated thermal terms, judges which minima off the path are so reached. But where such a minimum seemed deep enough to raise the barrier, and its way in lay within about 30 kJ/mol of that top, ωB97M-V at 25 °C settles it for all methods. Every method's barrier is along the path that is lowest by ωB97M-V, which needn't be its own lowest. Rates are Eyring's, with no tunnelling or recrossing. The continuum is that of pure water at 25 °C at every temperature, which is a rough stand-in for a hot or concentrated bath, and its own entropy is counted in the energy. Bringing molecules together costs a gas's entropy here, so a barrier from the separate reactants probably grows too fast with temperature, by roughly 15 kJ/mol in 100 K, and these rates give no reliable activation energy."}, "known_errors": "These calculations missed their check against measurements, in every method. On 31 measured rates of molecules in water, ωB97M-V's barriers are 13 kJ/mol (17%) off on average, which is over a hundredfold in rate. It orders 49 of 53 clearly different pairs of molecules' rates rightly, but its differences are about as far off as the measured ones are large. Against 19 etch rates of Si, Ge and their compounds, each taken as one site's barrier, it's 27 kJ/mol (30%) off, and orders only 16 of 21 clear pairs rightly, so it doesn't predict selectivities. Its 22 activation energies are 30 kJ/mol (51%) too low on average. No molecule tested an oxidation, fluoride's attack on Si, or any bond of Si or Ge but Si–O, and nothing tested HfO₂, ZrO₂, a low-k film or any III–V compound but AlN. For metals, ωB97M-V's barriers are 15 kJ/mol (29%) too low on average for eight exchanges on dissolved Al and Ga. Against nine etch rates of metals' oxides they are 44 (54%) too low, and order only 8 of 14 clear pairs rightly. In our own tests, three new searches in place of the one, with an earlier and less thorough way of following them up, moved 102 barriers by 4 kJ/mol (6%) on average, 13 of them by over 10, and by at most 26. Converging and vibrating the structures again in a triple-zeta basis on every atom moved 21 smaller cases' barriers by 1.2 kJ/mol (1.4%) on average, and by at most 4. The forces leave out the grid's response. Adding it, on a finer grid, moved 34 structures' free energies by 0.3 kJ/mol on average (0.4% of a typical barrier), and by at most 3.", "separate_reactants": {"about": "The zero of every level is the cluster alone at 1 mol/L, and the etchant together with its waters at 1 mol/L, each in the continuum. The cluster's form has NH₂(Sc)(Sc) and OH(Sc) in place of the named form's NH(Sc)(Sc) and OH₂(Sc), since none was found that is clearly lower by ωB97M-V. Its metal has taken up no more water there, so the other levels include any that it then binds.", "cluster": {"centre": "Sc6", "centre's_charge": 1.23, "centre's_neighbours": [{"atoms": "Sc6–N5", "group": "NH₂(Sc), which leaves", "length_ang": 2.129, "bond_order": 0.54, "charge": -1.03, "hydrogen_bonds_accepted": 0}, {"atoms": "Sc6–O7", "group": "OH", "length_ang": 1.949, "bond_order": 0.73, "charge": -0.84, "hydrogen_bonds_accepted": 1, "angle_from_the_leaving_atom": 103}, {"atoms": "Sc6–Cl8", "group": "Cl", "length_ang": 2.387, "bond_order": 0.82, "charge": -0.51, "hydrogen_bonds_accepted": 0, "angle_from_the_leaving_atom": 111}, {"atoms": "Sc6–Cl9", "group": "Cl", "length_ang": 2.381, "bond_order": 0.82, "charge": -0.51, "hydrogen_bonds_accepted": 0, "angle_from_the_leaving_atom": 106}], "highest_filled_eV": -10.532, "lowest_empty_eV": 0.423}, "etchant_with_its_waters": {"molecules": "F⁻ + 3 H₂O", "highest_filled_eV": -11.043, "imaginary_modes_counted_as_real_per_cm": ["44i"]}}, "mechanism": "binding first: the metal takes a new group, beside its waters or in place of one, and the bond breaks afterwards", "lowest_path_found": [{"point": "the reactants' complex", "molecules": "Sc₂H₁₃NO₇Cl₂ + F⁻", "free_energy_at_25_C_kJ_per_mol": {"ωB97M-V": -86.4, "PBE0-D3(BJ)": -68.2, "r²SCAN-D4": -84.2, "LC-ωPBE-D3(BJ)": -74.8, "ωB97M-V in C-PCM": -130.8}, "energy_without_thermal_terms_by_ωB97M-V_kJ_per_mol": -184.0, "centre": "Sc6", "centre's_charge": 1.15, "centre's_neighbours": [{"atoms": "Sc6–N5", "group": "NH₂(Sc), which leaves", "length_ang": 2.224, "bond_order": 0.42, "charge": -1.02, "hydrogen_bonds_accepted": 0}, {"atoms": "Sc6–O7", "group": "OH", "length_ang": 2.01, "bond_order": 0.65, "charge": -0.86, "hydrogen_bonds_accepted": 1, "angle_from_the_leaving_atom": 89}, {"atoms": "Sc6–Cl8", "group": "Cl", "length_ang": 2.496, "bond_order": 0.66, "charge": -0.59, "hydrogen_bonds_accepted": 0, "angle_from_the_leaving_atom": 90}, {"atoms": "Sc6–Cl9", "group": "Cl", "length_ang": 2.519, "bond_order": 0.64, "charge": -0.6, "hydrogen_bonds_accepted": 0, "angle_from_the_leaving_atom": 172}, {"atoms": "Sc6–O11", "group": "OH₂", "length_ang": 2.264, "bond_order": 0.29, "charge": -0.75, "hydrogen_bonds_accepted": 0, "angle_from_the_leaving_atom": 84}, {"atoms": "Sc6–O13", "group": "OH₂", "length_ang": 2.235, "bond_order": 0.31, "charge": -0.75, "hydrogen_bonds_accepted": 0, "angle_from_the_leaving_atom": 88}]}, {"point": "saddle 1", "what": "Between the two ends of its descents, Sc6–F10 forms.", "unstable_mode_per_cm": "116i", "that_mode_mostly_changes": ["Sc6–F10"], "free_energy_at_25_C_kJ_per_mol": {"ωB97M-V": -62.1, "PBE0-D3(BJ)": -36.4, "r²SCAN-D4": -55.4, "LC-ωPBE-D3(BJ)": -47.3, "ωB97M-V in C-PCM": -93.1}, "energy_without_thermal_terms_by_ωB97M-V_kJ_per_mol": -151.0, "centre": "Sc6", "centre's_charge": 1.18, "centre's_neighbours": [{"atoms": "Sc6–N5", "group": "NH₂(Sc), which leaves", "length_ang": 2.166, "bond_order": 0.5, "charge": -1.01, "hydrogen_bonds_accepted": 0}, {"atoms": "Sc6–O7", "group": "OH", "length_ang": 1.93, "bond_order": 0.88, "charge": -0.87, "hydrogen_bonds_accepted": 0, "angle_from_the_leaving_atom": 106}, {"atoms": "Sc6–Cl8", "group": "Cl", "length_ang": 2.506, "bond_order": 0.6, "charge": -0.58, "hydrogen_bonds_accepted": 1, "angle_from_the_leaving_atom": 89}, {"atoms": "Sc6–Cl9", "group": "Cl", "length_ang": 2.517, "bond_order": 0.59, "charge": -0.58, "hydrogen_bonds_accepted": 1, "angle_from_the_leaving_atom": 89}, {"atoms": "Sc6–F10", "group": "F", "length_ang": 2.87, "bond_order": 0.09, "charge": -0.67, "hydrogen_bonds_accepted": 3, "angle_from_the_leaving_atom": 93}, {"atoms": "Sc6–O13", "group": "OH₂", "length_ang": 2.24, "bond_order": 0.3, "charge": -0.74, "hydrogen_bonds_accepted": 0, "angle_from_the_leaving_atom": 150}]}, {"point": "intermediate 1", "what": "an intermediate with the bond whole, and a new group other than water on the metal", "molecules": "Sc₂H₁₃NO₇Cl₂F⁻", "free_energy_at_25_C_kJ_per_mol": {"ωB97M-V": -119.9, "PBE0-D3(BJ)": -89.9, "r²SCAN-D4": -110.7, "LC-ωPBE-D3(BJ)": -103.9, "ωB97M-V in C-PCM": -168.9}, "energy_without_thermal_terms_by_ωB97M-V_kJ_per_mol": -200.3, "centre": "Sc6", "centre's_charge": 1.18, "centre's_neighbours": [{"atoms": "Sc6–N5", "group": "NH₂(Sc), which leaves", "length_ang": 2.199, "bond_order": 0.45, "charge": -1.0, "hydrogen_bonds_accepted": 0}, {"atoms": "Sc6–O7", "group": "OH₂", "length_ang": 2.218, "bond_order": 0.31, "charge": -0.77, "hydrogen_bonds_accepted": 0, "angle_from_the_leaving_atom": 85}, {"atoms": "Sc6–Cl8", "group": "Cl", "length_ang": 2.505, "bond_order": 0.65, "charge": -0.6, "hydrogen_bonds_accepted": 0, "angle_from_the_leaving_atom": 93}, {"atoms": "Sc6–Cl9", "group": "Cl", "length_ang": 2.548, "bond_order": 0.6, "charge": -0.62, "hydrogen_bonds_accepted": 0, "angle_from_the_leaving_atom": 165}, {"atoms": "Sc6–F10", "group": "F", "length_ang": 1.943, "bond_order": 0.63, "charge": -0.63, "hydrogen_bonds_accepted": 0, "angle_from_the_leaving_atom": 95}, {"atoms": "Sc6–O13", "group": "OH₂", "length_ang": 2.215, "bond_order": 0.32, "charge": -0.75, "hydrogen_bonds_accepted": 0, "angle_from_the_leaving_atom": 86}]}, {"point": "saddle 2", "what": "Between the two ends of its descents, Sc6–N5 breaks and H25 moves from O13 to N5.", "unstable_mode_per_cm": "1108i", "that_mode_mostly_changes": ["N5–H25", "O13–H25"], "free_energy_at_25_C_kJ_per_mol": {"ωB97M-V": -56.6, "PBE0-D3(BJ)": -35.1, "r²SCAN-D4": -60.0, "LC-ωPBE-D3(BJ)": -44.8, "ωB97M-V in C-PCM": -93.4}, "energy_without_thermal_terms_by_ωB97M-V_kJ_per_mol": -141.2, "centre": "Sc6", "centre's_charge": 1.2, "centre's_neighbours": [{"atoms": "Sc6–N5", "group": "NH₂(Sc), which leaves", "length_ang": 2.6, "bond_order": 0.18, "charge": -0.95, "hydrogen_bonds_accepted": 1}, {"atoms": "Sc6–O7", "group": "OH", "length_ang": 2.048, "bond_order": 0.54, "charge": -0.86, "hydrogen_bonds_accepted": 2, "angle_from_the_leaving_atom": 98}, {"atoms": "Sc6–Cl8", "group": "Cl", "length_ang": 2.521, "bond_order": 0.58, "charge": -0.6, "hydrogen_bonds_accepted": 1, "angle_from_the_leaving_atom": 83}, {"atoms": "Sc6–Cl9", "group": "Cl", "length_ang": 2.541, "bond_order": 0.56, "charge": -0.61, "hydrogen_bonds_accepted": 1, "angle_from_the_leaving_atom": 83}, {"atoms": "Sc6–F10", "group": "F", "length_ang": 1.91, "bond_order": 0.71, "charge": -0.59, "hydrogen_bonds_accepted": 0, "angle_from_the_leaving_atom": 160}, {"atoms": "Sc6–O13", "group": "OH₂", "length_ang": 2.193, "bond_order": 0.34, "charge": -0.84, "hydrogen_bonds_accepted": 0, "angle_from_the_leaving_atom": 62}], "other_changing_bonds": [{"atoms": "N5–H25", "length_ang": 1.349, "bond_order": 0.38}, {"atoms": "O13–H25", "length_ang": 1.179, "bond_order": 0.44}]}, {"point": "the products' complex", "molecules": "ScH₆O₃Cl₂F + ScH₇NO₄⁻", "free_energy_at_25_C_kJ_per_mol": {"ωB97M-V": -170.3, "PBE0-D3(BJ)": -149.4, "r²SCAN-D4": -171.2, "LC-ωPBE-D3(BJ)": -159.7, "ωB97M-V in C-PCM": -221.6}, "energy_without_thermal_terms_by_ωB97M-V_kJ_per_mol": -255.2, "centre": "Sc6", "centre's_charge": 1.18, "centre's_neighbours": [{"atoms": "Sc6–N5", "group": "NH₃(Sc), which leaves", "length_ang": 6.042, "bond_order": 0, "charge": -0.82, "hydrogen_bonds_accepted": 0}, {"atoms": "Sc6–O7", "group": "OH₂", "length_ang": 2.169, "bond_order": 0.36, "charge": -0.75, "hydrogen_bonds_accepted": 0}, {"atoms": "Sc6–Cl8", "group": "Cl", "length_ang": 2.496, "bond_order": 0.66, "charge": -0.6, "hydrogen_bonds_accepted": 0}, {"atoms": "Sc6–Cl9", "group": "Cl", "length_ang": 2.492, "bond_order": 0.66, "charge": -0.59, "hydrogen_bonds_accepted": 0}, {"atoms": "Sc6–F10", "group": "F", "length_ang": 1.935, "bond_order": 0.64, "charge": -0.62, "hydrogen_bonds_accepted": 0}, {"atoms": "Sc6–O11", "group": "OH₂", "length_ang": 2.189, "bond_order": 0.34, "charge": -0.75, "hydrogen_bonds_accepted": 0}, {"atoms": "Sc6–O13", "group": "OH₂", "length_ang": 2.168, "bond_order": 0.36, "charge": -0.74, "hydrogen_bonds_accepted": 0}]}], "barrier": {"at_25_C_kJ_per_mol": {"ωB97M-V": 63.3, "PBE0-D3(BJ)": 54.9, "r²SCAN-D4": 50.7, "LC-ωPBE-D3(BJ)": 59.1, "ωB97M-V in C-PCM": 75.5}, "range_over_the_methods_kJ_per_mol": 24.8, "that_range_as_percent_of_ωB97M-V's_barrier": 39, "by_ωB97M-V_it_runs": "from intermediate 1 to saddle 2", "its_parts_by_ωB97M-V_kJ_per_mol": {"energy_in_a_vacuum": -22.4, "the_continuum": 81.4, "zero_point_energy": -0.7, "thermal_enthalpy": -4.3, "minus_T_times_entropy": 9.2}, "the_same_rise_by_the_structures'_B3LYP-D4_kJ_per_mol": 64.2}, "rates": [{"celsius": 25, "barrier_by_ωB97M-V_kJ_per_mol": 63.3, "log10_of_the_rate_per_second_with_1_mol_per_L_of_etchant": {"ωB97M-V": 1.7, "PBE0-D3(BJ)": 3.2, "r²SCAN-D4": 3.9, "LC-ωPBE-D3(BJ)": 2.4, "ωB97M-V in C-PCM": -0.4}}, {"celsius": 80, "barrier_by_ωB97M-V_kJ_per_mol": 64.8, "log10_of_the_rate_per_second_with_1_mol_per_L_of_etchant": {"ωB97M-V": 3.3, "PBE0-D3(BJ)": 4.5, "r²SCAN-D4": 5.1, "LC-ωPBE-D3(BJ)": 3.9, "ωB97M-V in C-PCM": 1.5}}], "net_reaction": {"about": "That bond's reaction with the neutral reagent, between separate molecules in the continuum with no explicit water, each at 1 mol/L but for water, which is pure. The form of [OH][Sc]([OH])(<-[OH2])[NH][Sc](<-[OH2])([Cl])[Cl] that is used has NH₂(Sc)(Sc) and OH(Sc) in place of the named form's NH(Sc)(Sc) and OH₂(Sc), since none was found that is clearly lower by ωB97M-V. The form of [NH2][Sc]([OH])([OH])<-[OH2] that is used has NH₃(Sc) and OH(Sc) in place of the named form's NH₂(Sc) and OH₂(Sc), since none was found that is clearly lower by ωB97M-V. Against eight measured equilibria, ωB97M-V's net reactions are 28 kJ/mol (109%) too favourable for the four in which HF replaces a borate's OH, and 6 (47%) off on average for the rest. Against the NBS tables (Wagman et al., J. Phys. Chem. Ref. Data 11, Suppl. 2, 1982), ωB97M-V in SMD hydrates a lone HF 14 kJ/mol (43%) too weakly, and a water 4 kJ/mol (16%) too strongly, which by itself makes the side with HF too high.", "smiles": "F + [OH][Sc]([OH])(<-[OH2])[NH][Sc](<-[OH2])([Cl])[Cl] >> [NH2][Sc]([OH])([OH])<-[OH2] + [OH2]->[Sc]([F])([Cl])[Cl]", "free_energy_at_25_C_kJ_per_mol": {"ωB97M-V": -101.9, "PBE0-D3(BJ)": -94.6, "r²SCAN-D4": -103.1, "LC-ωPBE-D3(BJ)": -101.5, "CCSD(T)": -98.5, "ωB97M-V in C-PCM": -93.3}, "energy_without_thermal_terms_by_ωB97M-V_kJ_per_mol": -87.7}, "starts_in_the_search": 11769, "series": ["MCl₂(H₂O)–NHM(OH)₂(H₂O), in which what changes is the element M", "ScCl₂(H₂O)–NHSc(OH)₂(H₂O) with each etchant"], "structures_ang": {"the separate cluster": ["O -0.447 -0.907 1.750", "Sc -0.114 -1.433 -0.293", "O -1.420 -2.683 -0.954", "O 1.736 -1.859 -0.583", "N -0.425 0.530 -1.182", "Sc 0.366 2.168 -0.075", "O 0.136 1.602 1.776", "Cl -0.816 4.180 -0.576", "Cl 2.656 2.326 -0.706", "H -1.290 -1.116 2.184", "H -1.351 -3.547 -1.381", "H -0.036 0.534 -2.133", "H 2.232 -2.561 -1.023", "H -1.438 0.659 -1.299", "H 0.461 2.026 2.584", "H -0.251 0.081 1.909"], "the reactants' complex": ["O 2.638 -1.880 1.784", "Sc 1.515 -0.910 0.516", "O 2.007 -0.389 -1.363", "O 2.098 1.118 1.122", "N -0.491 -0.392 1.141", "Sc -1.892 0.205 -0.479", "O -1.508 -1.534 -1.411", "Cl -3.817 -0.537 0.926", "Cl -3.388 1.227 -2.230", "F 0.584 2.931 0.235", "O -1.840 2.213 0.566", "O 0.539 -2.676 -0.368", "O -0.156 1.141 -1.531", "H 3.484 -2.333 1.671", "H 2.089 -1.066 -2.049", "H 1.507 1.880 0.800", "H 2.262 1.273 2.065", "H -0.482 0.344 1.852", "H -0.944 -1.192 1.594", "H -1.623 -1.670 -2.361", "H -0.916 2.611 0.522", "H -2.445 2.888 0.224", "H 0.255 -3.379 0.236", "H -0.305 -2.326 -0.834", "H 0.645 0.547 -1.629", "H 0.183 1.907 -0.999"], "saddle 1": ["O 1.223 -2.996 -0.379", "Sc 0.821 -1.180 -1.061", "O 2.446 -0.836 -2.145", "O -0.294 -1.950 -2.904", "N 1.323 -0.053 0.784", "Sc -0.028 1.328 1.765", "O 0.880 1.941 3.355", "Cl 0.778 3.142 0.235", "Cl -1.185 -0.625 2.851", "F -2.045 1.038 -0.255", "O -0.020 0.813 -1.822", "O -1.306 -1.421 -0.238", "O -1.994 2.398 1.837", "H 0.659 -3.506 0.217", "H 3.159 -1.479 -2.254", "H -0.180 -1.444 -3.724", "H -1.252 -2.069 -2.804", "H 2.183 0.463 0.573", "H 1.599 -0.760 1.472", "H 1.536 2.652 3.382", "H -0.876 0.990 -1.339", "H 0.539 1.563 -1.545", "H -1.270 -1.615 0.718", "H -1.750 -0.527 -0.263", "H -2.339 1.979 0.997", "H -2.609 2.155 2.547"], "intermediate 1": ["O -1.649 -2.205 -1.310", "Sc -0.980 -0.402 -0.724", "O -0.932 1.570 -0.089", "O 0.502 -0.163 -2.109", "N 0.434 -1.073 0.838", "Sc 2.299 -0.072 1.434", "O 1.061 1.769 1.447", "Cl 1.859 -0.426 3.874", "Cl 4.240 1.554 1.718", "F 3.397 -1.663 1.246", "O -2.645 0.420 -2.119", "O -2.697 -0.529 0.826", "O 2.594 0.294 -0.731", "H -2.622 0.019 1.623", "H -1.710 2.046 0.230", "H 0.229 1.756 0.825", "H 0.654 -0.848 -2.775", "H 0.707 -2.030 0.590", "H -0.107 -1.183 1.702", "H 1.534 2.598 1.283", "H -2.544 1.334 -2.429", "H -2.557 -2.535 -1.272", "H -2.943 -1.414 1.139", "H -2.857 -0.103 -2.907", "H 1.779 0.125 -1.337", "H 2.954 1.160 -0.973"], "saddle 2": ["O -1.074 2.221 -1.773", "Sc 0.386 1.236 -0.879", "O 1.454 2.745 -0.177", "O 1.688 1.186 -2.738", "N -0.816 0.814 1.022", "Sc -0.785 -1.748 1.464", "O 0.463 -2.298 -0.063", "Cl -2.815 -1.714 -0.031", "Cl 1.191 -1.133 2.939", "F -1.140 -3.436 2.285", "O -0.382 -0.656 -1.901", "O 1.979 -0.177 -0.085", "O -1.950 -0.494 2.835", "H -1.859 1.824 -2.175", "H 1.196 3.671 -0.276", "H 2.638 1.339 -2.610", "H 1.622 0.391 -3.292", "H -1.625 1.345 0.682", "H -0.275 1.477 1.588", "H -0.048 -1.435 -1.362", "H -1.348 -0.720 -1.793", "H 0.756 -3.214 -0.171", "H 2.145 -0.036 0.864", "H 1.585 -1.101 -0.106", "H -1.469 0.257 2.064", "H -1.515 -0.343 3.689"], "the products' complex": ["O -1.356 -1.169 -1.250", "Sc 0.684 -0.926 -1.416", "O 0.989 -2.015 -3.057", "O 0.505 1.102 -1.561", "N 3.007 -0.540 -1.418", "Sc -1.556 1.263 2.109", "O -2.263 -0.451 0.983", "Cl -2.262 -0.053 4.110", "Cl -0.325 3.038 3.351", "F -3.209 2.253 1.944", "O 0.398 0.284 1.983", "O 0.976 -1.689 0.453", "O -1.074 2.076 0.158", "H -1.943 -0.900 -1.970", "H 0.264 -2.502 -3.472", "H 1.275 1.672 -1.697", "H -2.470 -1.256 1.480", "H 3.332 -0.050 -2.256", "H 3.540 -1.412 -1.370", "H -1.902 -0.745 0.044", "H 0.644 -0.522 1.394", "H 1.216 0.747 2.212", "H -0.415 1.690 -0.546", "H 0.429 -2.435 0.739", "H 3.306 0.025 -0.619", "H -1.788 2.515 -0.326"]}, "run_times": ["search by a learned potential (OrbMol-v2) plus a model of solvation (26 atoms): 678 s on 32 vCPUs (Intel Xeon).", "convergence of saddles, with the descents to their ends, by B3LYP-D4 in C-PCM water, in PySCF, 4 runs (26 atoms): 968 to 1,310 s each on 16 vCPUs (AMD EPYC, Intel Xeon).", "relaxation of the lowest candidates by B3LYP-D4 in C-PCM water, in PySCF, 6 runs (26 atoms): 325 to 965 s each on 16 vCPUs (AMD EPYC, Intel Xeon).", "search by a learned potential (OrbMol-v2) plus a model of solvation, 10 runs (10 to 26 atoms): 44 to 1,005 s each on 16 vCPUs (AMD EPYC, Intel Xeon).", "vibrations by B3LYP-D4 in C-PCM water, in PySCF, 6 runs (26 atoms): 647 to 945 s each on 32 vCPUs (AMD EPYC).", "def2-TZVPD single points in PySCF, in four functionals in SMD water, and in ωB97M-V also in C-PCM and a vacuum, 10 runs (26 atoms): 657 to 1,161 s each on 8 vCPUs (AMD EPYC, Intel Xeon).", "relaxation of the lowest candidates by B3LYP-D4 in C-PCM water, in PySCF (16 atoms): 390 s on 8 vCPUs (AMD EPYC).", "vibrations by B3LYP-D4 in C-PCM water, in PySCF (16 atoms): 499 s on 16 vCPUs (AMD EPYC).", "relaxation of the lowest candidates by B3LYP-D4 in C-PCM water, in PySCF, 4 runs (2 to 11 atoms): 12 to 149 s each on 4 vCPUs (AMD EPYC, Intel Xeon).", "vibrations by B3LYP-D4 in C-PCM water, in PySCF, 4 runs (2 to 11 atoms): 7 to 174 s each on 4 vCPUs (AMD EPYC, Intel Xeon).", "search by a learned potential (OrbMol-v2) plus a model of solvation, 2 runs (2 to 7 atoms): 11 to 134 s each on 4 vCPUs (AMD EPYC, Intel Xeon).", "def2-TZVPD single points in PySCF, in four functionals in SMD water, and in ωB97M-V also in C-PCM and a vacuum, 5 runs (2 to 16 atoms): 11 to 586 s each on 4 vCPUs (AMD EPYC, Intel Xeon)."]}